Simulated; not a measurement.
{"formula": "C15H13Cl3N3NdO", "space_group": "P-1", "property": "effective masses", "method": {"name": "r²SCAN+rVV10 without spin–orbit coupling or phonons, as the bare bands' conductivity masses, averaged over each edge's carriers at 300 K", "program": "Our DFT code and BoltzTraP2 26.3.1"}, "notes": ["A carrier's mass is the harmonic mean over directions.", "The distance to the next band is the least at one k-point, among the states within 0.1 eV of the edge.", "Real 4f levels, which are left out, can lie within the gap, and then take the place of a band edge.", "Values are capped at 50 mₑ. A heavier mass is only rough, and the interpolation's noise can make it far too light.", "Coordinates of k are in the reciprocal axes of the conventional cell.", "The remaining notes are on the crystal's structure and ground state.", "Nd is calculated as trivalent, with its 4f electrons held in the core, so their moment and levels are left out. Its PAW file is pslibrary's, regenerated with an added f projector that was set by agreement with VASP.", "The gap in r²SCAN+rVV10 is usually too narrow, but the 4f levels that are left out, above all Pr's and Tb's, can really lie inside a wide gap, and make the real one narrower still."], "structure": {"cell": {"a": 9.702, "b": 9.798, "c": 10.178, "alpha": 94.22, "beta": 109.53, "gamma": 113.79}, "sites": [["N", "2i", 0.1299, 0.3594, 0.2104], ["N", "2i", 0.2049, 0.7519, 0.8891], ["N", "2i", 0.3353, 0.8083, 0.6898], ["H", "2i", 0.0459, 0.3021, 0.8561], ["H", "2i", 0.0423, 0.9188, 0.395], ["H", "2i", 0.1681, 0.0348, 0.5374], ["H", "2i", 0.162, 0.6847, 0.1967], ["H", "2i", 0.2002, 0.0444, 0.2146], ["H", "2i", 0.308, 0.8148, 0.4818], ["H", "2i", 0.3425, 0.3913, 0.9453], ["H", "2i", 0.309, 0.0907, 0.0268], ["H", "2i", 0.3583, 0.4376, 0.3737], ["H", "2i", 0.3951, 0.0946, 0.4674], ["H", "2i", 0.4077, 0.1654, 0.8926], ["H", "2i", 0.4599, 0.7608, 0.2762], ["H", "2i", 0.5079, 0.4729, 0.2153], ["Nd", "2i", 0.0274, 0.7258, 0.6232], ["C", "2i", 0.0429, 0.3266, 0.0675], ["C", "2i", 0.1172, 0.335, 0.9704], ["C", "2i", 0.1341, 0.7173, 0.9833], ["C", "2i", 0.2225, 0.7188, 0.124], ["C", "2i", 0.2852, 0.3859, 0.0212], ["C", "2i", 0.2925, 0.4113, 0.2583], ["C", "2i", 0.3307, 0.0851, 0.2418], ["C", "2i", 0.3666, 0.7937, 0.9328], ["C", "2i", 0.3757, 0.4284, 0.1681], ["C", "2i", 0.3881, 0.7606, 0.1684], ["C", "2i", 0.3926, 0.1128, 0.1367], ["C", "2i", 0.3965, 0.8356, 0.5892], ["C", "2i", 0.4392, 0.8315, 0.8259], ["C", "2i", 0.4384, 0.1128, 0.3821], ["C", "2i", 0.4622, 0.8, 0.0727], ["O", "2i", 0.1208, 0.9265, 0.4893], ["Cl", "2i", 0.0036, 0.5723, 0.3585], ["Cl", "2i", 0.0871, 1.0051, 0.7799], ["Cl", "2i", 0.2676, 0.2909, 0.5598]], "relaxed_in": "r²SCAN+rVV10", "starting_structure": "a measured one from the Crystallography Open Database"}, "values": {"electron_mass_mₑ": 6.7, "electron_masses_by_direction_mₑ": {"at 20° from [11−1]": 3.0, "at 5° from [1−11]": 9.6, "at 9° from [111]": "over 50"}, "electron_density_of_states_mass_mₑ": 7.4, "effective_density_of_conduction_states_at_300_K_per_cm3": 5.1e+20, "conduction_bottom_at": "zone-boundary point k = (0, 0.5, 0)", "distance_to_the_next_conduction_band_eV": 0.0, "hole_mass_mₑ": 3.4, "hole_masses_by_direction_mₑ": {"at 17° from a": 1.6, "at 20° from b": 4.6, "at 18° from [111]": 17}, "hole_density_of_states_mass_mₑ": 3.6, "effective_density_of_valence_states_at_300_K_per_cm3": 1.7e+20, "valence_top_at": "zone-boundary point k = (0, 0, 0.5)", "distance_to_the_next_valence_band_eV": 0.08}, "ground_state": {"method": "r²SCAN+rVV10", "program": "our DFT code", "energy_above_hull_meV_per_atom": 191, "magnetic_order_without_4f_moments": "none"}, "notes_on_the_results": {"notes": ["Electrons, whose edge lies at the zone-boundary point k = (0, 0.5, 0): 3.04 mₑ at 20° from [11−1], 9.55 at 5° from [1−11] and 57 at 9° from [111], with a harmonic mean of 6.65. Their density-of-states mass, with all bands and valleys, is 7.45 mₑ. At the edge's own wavevector, the next band lies 0.12 eV higher. Among the states within 0.1 eV of the edge, that vertical distance falls to zero."], "on_the_method": {"known_error": "We have no test on crystals of molecules or on bands as narrow as its electrons' and holes', whose masses depend strongly on the functional, and whose real carriers often hop as small polarons."}}, "run_times": {"this_property": ["Our DFT code, r²SCAN+rVV10 single point with band energies, 5 runs (72 atoms, 18 k-points): from 16 s (bands at 42 k-points) to 2.4 min (bands at 271 k-points) on 16 vCPUs, summing to 7.9 min.", "BoltzTraP2, band interpolation and Boltzmann transport (72 atoms, 7 bands, 573 irreducible k-points): 3 s on 4 vCPUs (AMD EPYC).", "Together these used 2.1 vCPU-hours."]}}